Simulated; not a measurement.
{"formula": "Li2UBr6", "space_group": "C2/m", "property": "phonon spectrum", "method": {"name": "harmonic phonons by finite displacements in r²SCAN+U", "program": "The DFT code for the forces and phonopy 4.13 for the interpolation, with our own scripts for the force constants and sums", "known_error": "In our tests of r²SCAN on magnetic insulators, mostly with a U, the highest optical frequency at Γ, without any longitudinal shift, was typically 1% from the measured one and at worst 35% (17 crystals), and the entropy, which lacks the spins' part, up to 22% too low (4)."}, "notes": ["The force constants are from frozen waves at 6 distinct wavevectors, on a superlattice that is at least 13 Å across.", "The LO–TO splitting is from Born charges and ε∞ found by perturbation theory with PBEsol+U, on the crystal as relaxed in PBEsol+U, with a U of 4 eV on uranium, so the longitudinal modes and the highest frequency are less sure than the rest.", "The optical frequencies at Γ are without the shift of the longitudinal modes.", "The sums over the modes are given whether or not the crystal survives to each temperature, and leave out anharmonicity, thermal expansion and the spins' part.", "An instability between the calculated wavevectors could be missed, as could a weak one to a uniform strain.", "The Debye temperature is that of a Debye spectrum with the same mean frequency, and can lie far from the usual one, which rests on the sound waves.", "The dispersion's lines are in the reciprocal axes of the conventional cell, and run from Γ up to the wave that doubles the primitive cell. A point with * is interpolated, which is least sure for the lowest branches, and can make a real mode imaginary. At ζ = 0 the longitudinal modes have their shift for that direction.", "Wavevectors q are in the reciprocal axes of the conventional cell. After ≡ comes the shortest equivalent one.", "The vibrations are calculated without spin–orbit coupling, which can shift them with such heavy atoms.", "The remaining notes are on the crystal's structure and ground state.", "The ground state's moments on uranium are the spins alone, without the orbital moments that spin–orbit coupling brings. The real moments on uranium, and their order, may be quite different, or they may vanish.", "In our tests on UO₂, CeO₂ and CeF₃, the gap in r²SCAN+U was about 1 to 3 eV too narrow (against the measured gaps in Chen and Kaltsoyannis, J. Phys. Chem. C 126, 11426, 2022; Lukens et al., Chemical Science, 2023; and Itoh et al., Journal of Luminescence, 2009).", "With spin–orbit coupling a gap in r²SCAN+U is usually too narrow, so it needn't be nearer the real one than the gap without.", "r²SCAN+U can choose the wrong magnetic order, or give one to a crystal that really has none."], "caution": "The crystal's structure or ground state is in some doubt; see the notes after the results.", "values": {"has_imaginary_modes": false, "highest_frequency_cm-1": 305, "optical_frequencies_at_gamma_cm-1": [34, 52, 52, 59, 60, 60, 65, 69, 82, 84, 90, 102, 124, 130, 150, 152, 159, 169, 180, 187, 210, 211, 238, 260], "highest_longitudinal_frequency_at_gamma_cm-1": 302, "frequencies_at_zone_boundary_cm-1": {"q = (1, 0, 0) ≡ (0, 1, 0)": [17, 25, 30, 46, 49, 50, 57, 61, 64, 72, 72, 79, 83, 88, 101, 128, 138, 143, 147, 158, 170, 181, 218, 222, 234, 250, 258], "q = (1/2, 1/2, 0)": [24, 26, 37, 39, 52, 54, 57, 59, 62, 65, 68, 82, 86, 89, 98, 127, 141, 145, 152, 167, 176, 181, 185, 210, 234, 242, 263], "q = (0, 0, 1/2)": [26, 30, 33, 37, 53, 54, 57, 62, 66, 70, 72, 74, 82, 86, 98, 129, 135, 147, 148, 165, 175, 181, 202, 212, 222, 248, 305], "q = (1/2, 1/2, 1/2)": [27, 31, 34, 41, 47, 49, 54, 59, 64, 70, 73, 74, 83, 88, 100, 125, 138, 147, 153, 165, 167, 183, 192, 211, 227, 260, 267], "q = (1, 0, 1/2) ≡ (0, 1, 1/2)": [32, 34, 37, 43, 48, 50, 52, 60, 61, 68, 72, 79, 81, 87, 98, 123, 134, 152, 154, 164, 172, 183, 191, 210, 232, 252, 252]}, "dispersion_cm-1": {"(ζ, 0, 0)": {"ζ = 0": [0, 0, 0, 34, 52, 54, 59, 60, 60, 65, 69, 82, 84, 90, 102, 124, 130, 152, 152, 169, 169, 180, 187, 210, 238, 256, 262], "ζ = 1/2*": [25, 30, 34, 38, 48, 54, 55, 61, 64, 66, 67, 82, 86, 87, 98, 128, 131, 150, 155, 164, 170, 183, 193, 211, 232, 242, 262], "ζ = 1": [17, 25, 30, 46, 49, 50, 57, 61, 64, 72, 72, 79, 83, 88, 101, 128, 138, 143, 147, 158, 170, 181, 218, 222, 234, 250, 258]}, "(0, ζ, 0)": {"ζ = 0": [0, 0, 0, 34, 52, 52, 59, 60, 62, 66, 69, 82, 84, 91, 102, 124, 130, 150, 159, 169, 180, 187, 210, 211, 238, 243, 260], "ζ = 1/2*": [16, 19, 31, 32, 47, 54, 55, 60, 65, 70, 72, 79, 86, 87, 101, 128, 129, 146, 153, 163, 175, 185, 214, 219, 244, 246, 252], "ζ = 1": [17, 25, 30, 46, 49, 50, 57, 61, 64, 72, 72, 79, 83, 88, 101, 128, 138, 143, 147, 158, 170, 181, 218, 222, 234, 250, 258]}, "(0, 0, ζ)": {"ζ = 0": [0, 0, 0, 34, 52, 54, 59, 60, 60, 65, 69, 82, 89, 90, 102, 124, 130, 152, 153, 169, 180, 187, 209, 210, 212, 238, 299], "ζ = 1/4*": [16, 18, 36, 36, 46, 51, 59, 59, 64, 67, 69, 81, 85, 89, 100, 128, 132, 148, 151, 167, 177, 184, 207, 211, 217, 243, 302], "ζ = 1/2": [26, 30, 33, 37, 53, 54, 57, 62, 66, 70, 72, 74, 82, 86, 98, 129, 135, 147, 148, 165, 175, 181, 202, 212, 222, 248, 305]}}, "density_of_states": {"bin_width_cm-1": 20, "percent_of_modes": [1, 12, 15, 15, 12, 1, 7, 8, 7, 6, 4, 4, 4, 2, 1, 0]}, "mean_frequency_cm-1": 116, "mean_frequency_by_element_cm-1": {"Li": 198, "U": 98, "Br": 91}, "debye_temperature_of_the_mean_frequency_K": 222, "widest_gap_cm-1": 20, "branch_groups": [{"branches": 14, "range_cm-1": [0, 91], "kinetic_energy_percent": {"Br": 85, "U": 13}}, {"branches": 1, "range_cm-1": [97, 102], "kinetic_energy_percent": {"Br": 95}}, {"branches": 12, "range_cm-1": [122, 305], "kinetic_energy_percent": {"Li": 48, "Br": 43}}], "zero_point_energy_meV_per_atom": 21.6, "vibrational_free_energy_meV_per_atom": {"50 K": 20, "100 K": 11, "200 K": -19, "298 K": -60, "600 K": -232, "1000 K": -519}, "vibrational_entropy_J_per_K_mol_atoms": {"50 K": 9.8, "100 K": 21.0, "200 K": 35.9, "298 K": 45.3, "600 K": 62.4, "1000 K": 75.1}, "isochoric_heat_capacity_J_per_K_mol_atoms": {"50 K": 12.7, "100 K": 19.3, "200 K": 23.1, "298 K": 24.1, "600 K": 24.7, "1000 K": 24.9}, "isochoric_specific_heat_at_298_K_J_per_g_K": 0.296, "mean_on_site_force_constant_N_per_m": {"Li": 17, "U": 207, "Br": 53}, "rms_displacement_along_one_axis_at_298_K_Å": {"Li": 0.23, "U": 0.135, "Br": 0.179}, "rms_displacement_along_one_axis_at_0_K_Å": {"Li": 0.119, "U": 0.037, "Br": 0.057}, "rms_displacement_by_axis_at_298_K_Å": {"Li": {"a": 0.243, "b": 0.232, "c": 0.194}, "U": {"a": 0.158, "b": 0.127, "c": 0.118}, "Br": {"a": 0.185, "b": 0.181, "c": 0.166}}}, "structure": {"cell": {"a": 7.007, "b": 11.881, "c": 6.995, "beta": 110.96}, "sites": [["Li", "4g", 0, 0.1566, 0], ["U", "2c", 0, 0, 0.5], ["Br", "4i", 0.24, 0, 0.2535], ["Br", "8j", 0.2315, 0.1655, 0.7641]], "relaxed_in": "r²SCAN+U (U = 1 eV on uranium)", "starting_structure": "a calculated one from the Open Quantum Materials Database"}, "ground_state": {"method": "r²SCAN+U", "program": "dft", "energy_above_hull_meV_per_atom": 22, "magnetic_order": "ferromagnetic", "kind_of_order_is_decided_in_this_method": false}, "notes_on_the_results": {"notes": ["The zone's boundary is listed only where a wave doubles the cell. The softest mode there has 98% of its kinetic energy on Br. Br moves furthest.", "The forces are those of its calculated ferromagnetic order at 0 K.", "The remaining notes are on the crystal's structure and ground state.", "The crystal lies 22 meV per atom above another structure of this formula, one from the Materials Project in space group P-31c.", "The magnetic order is undecided, since the lowest states are too close to rank with confidence.", "The gap depends on the order: in r²SCAN+U and on the same k-points, another state, with opposed spins and no net moment, has a gap that is 0.14 eV wider."]}, "run_times": {"this_property": ["r²SCAN+U single point, 74 runs (spin-polarised): from 37 s (9 atoms, 128 k-points) to 4.5 min (18 atoms, 64 k-points) on 16 vCPUs (AMD EPYC), summing to 3.5 h.", "PBEsol+U single point, 5 runs (9 atoms, spin-polarised): from 9 s (3×3×3 k-mesh, light settings) to 46 s (32 k-points) on 4 vCPUs (AMD EPYC), summing to 1.8 min.", "PBEsol+U single point, 2 runs (9 atoms, spin-polarised): 27 s (32 k-points) and 53 s (48 k-points) on 16 vCPUs (AMD EPYC).", "PBEsol+U search for the lowest filling of the orbitals, 3 runs (9 atoms, spin-polarised, light settings): from 8 s to 1.9 min (both of those: 18 k-points) on 4 vCPUs (AMD EPYC), summing to 3.2 min.", "PBEsol+U relaxation (9 atoms, 32 k-points, spin-polarised, 8 steps): 2.8 min on 4 vCPUs (AMD EPYC).", "PBEsol+U relaxation, 3 runs (9 atoms, spin-polarised): from 20 s (48 k-points, 2 steps) to 54 s (180 k-points, 2 steps) on 16 vCPUs (AMD EPYC), summing to 2.0 min.", "PBEsol+U single point, with its SCF unconverged (9 atoms, 48 k-points, spin-polarised): 87 s on 4 vCPUs (AMD EPYC).", "PBEsol+U single point with band energies, 2 runs (9 atoms, 180 k-points, spin-polarised): 23 s (bands at 16 k-points) and 29 s (bands at 114 k-points) on 16 vCPUs (AMD EPYC).", "PBEsol+U DFPT permittivity and Born charges with their ground state (9 atoms, 4×4×4 k-mesh, 4×4×4 k-mesh for the field's response in a reduced basis, 384-point k-mesh for the sum of the electric susceptibility, spin-polarised): 2.5 min on 16 vCPUs (Intel Xeon).", "phonopy, phonon spectrum and thermal properties from given force constants (9 atoms): 3 s on 4 vCPUs (AMD EPYC).", "phonopy, phonon density of states from given force constants (9 atoms): 3 s on 4 vCPUs (AMD EPYC).", "phonopy, phonon dispersion from given force constants (9 atoms): 2 s on 4 vCPUs (AMD EPYC).", "Together these used 59 vCPU-hours."]}}